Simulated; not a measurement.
{"formula": "BaFeOsO6", "space_group": "P312", "property": "magnetic ground state among collinear orders", "method": {"name": "r²SCAN+U (U = 2.5 eV on Fe)", "program": "dft", "known_error": "On oxides and halides with a U in our tests, it told rightly whether a magnet has a net moment or is an antiferromagnet in 158 of 184, missed measured ordered moments by 0.3 μB on average, and gave an order to 10 of 11 that really have none. Its competing phases and elements may have used any of our builds. Put on one zero, their energies agreed within 0.13 meV per atom in nine of ten, but about one magnetic run in fifty ended in another state."}, "notes": ["The moments are spins alone, and a site's is that within a sphere whose radius is about 0.4 of its atom's shortest bond. That holds only a third to three quarters of a 4d or 5d ion's spin.", "The values with spin–orbit coupling rest on a further run, with no atom moved and the spins started along c. All the others leave it out.", "With spin–orbit coupling a gap in r²SCAN+U is usually too narrow, so it needn't be nearer the real one than the gap without.", "The magnetic orders were compared without spin–orbit coupling, which is strong on Os, and can change which is lowest."], "caution": "Some of these results are doubtful; see the notes after them.", "structure": {"cell": {"a": 5.267, "c": 5.57}, "sites": [["Ba", "1a", 0, 0, 0], ["Fe", "1d", "1/3", "2/3", 0.5], ["Os", "1f", "2/3", "1/3", 0.5], ["O", "6l", 0.411, 0.017, 0.696]], "relaxed_in": "r²SCAN+U (U = 2.5 eV on Fe)", "starting_structure": "a calculated one from the Alexandria database"}, "values": {"magnetic_order": "antiferromagnetic", "kind_of_order_is_decided_in_this_method": true, "net_moment_μB_per_formula_unit": 0.0, "site_moments_μB": {"Fe": [3.94, -3.94], "Os": [0.4, -0.4], "O": [0.06, -0.06]}, "with_spin_orbit": {"sizes_of_spin_moments_μB": {"Fe": 3.94, "Os": 0.37}}, "without_it_on_the_same_k_points": {"sizes_of_spin_moments_μB": {"Fe": 3.94, "Os": 0.4}}, "list_of_orders": [{"order": "the ground state's order (spins opposed in all of the Fe–Os pairs at 3.04 Å and all of the Fe–Fe pairs at 5.60 Å)", "energy_meV_per_magnetic_atom": -27}, {"order": "Fe opposed to Os (spins opposed in all of the Fe–Os pairs at 3.04 Å and none of the Fe–Fe pairs at 5.60 Å)", "energy_meV_per_magnetic_atom": -25}, {"order": "spins opposed in 2/3 of the Fe–Os pairs at 3.04 Å and all of the Fe–Fe pairs at 5.60 Å", "energy_meV_per_magnetic_atom": -22}, {"order": "parallel spins", "energy_meV_per_magnetic_atom": 0}]}, "ground_state": {"method": "r²SCAN+U", "program": "dft", "energy_above_hull_meV_per_atom": 38}, "notes_on_the_results": {"notes": ["By their coarse meshes of k-points, the list's energies can be several meV off.", "Spins are opposed in all of the Fe–Os pairs at 3.04 Å.", "This is the lowest state found from 11 collinear starts. The list's distances and energies, per Fe or Os atom, are from rougher runs with fewer k-points, on the structure relaxed from parallel spins. With the two compared states relaxed and with the full k-points, this state lies 28 meV per Fe or Os atom below parallel spins. The list leaves out further states, from −21 up.", "The electrons with a U may settle in several states, and this is the lowest that a search found in this cell.", "The crystal has moments on Os, which has no U, and in our tests on such compounds so narrow a gap in r²SCAN+U was typically a seventh of HSE06's."]}}